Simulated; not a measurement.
{"formula": "Zn3BeSe4", "space_group": "I-42m", "property": "point defect", "of": {"defect": "Be on Zn's site", "site": ["Zn", "4d", 0, 0.5, 0.25]}, "method": {"name": "HSE06 supercell at one k-point, with the atoms held where r²SCAN left them after a search in PBEsol, and corrected for its size", "program": "VASP 6.6.1, with our DFT code for the band gap and the permittivities, and pydefect 0.10.1 for the correction"}, "notes": ["VASP then ran HSE06 on one of the defect's structures and on the perfect cell, with the atoms held. Those are the states that were stable in r²SCAN or might become so, and the hybrid hasn't tested any other charge. The valence-band top is the perfect cell's highest level, moved by r²SCAN's step from its k-point to the true top, and the gap of 3.0 eV is HSE06's by our DFT code.", "An electron that might trap itself beside it wasn't sought. Only the nearest neighbours are listed, so longer bonds may be left out.", "The remaining notes are on the crystal's structure and ground state.", "The gap in r²SCAN is typically 20 to 30% too narrow, by our tests."], "caution": "Some of these results are doubtful; see the notes after them.", "values": {"host_band_gap_eV": 2.98, "stable_charges": [0], "transition_levels": []}, "structure": {"cell": {"a": 5.542, "c": 11.049}, "sites": [["Zn", "2a", 0, 0, 0], ["Zn", "4d", 0, 0.5, 0.25], ["Be", "2b", 0, 0, 0.5], ["Se", "8i", 0.2342, 0.2342, 0.3815]], "relaxed_in": "r²SCAN", "starting_structure": "a calculated one from the Alexandria database"}, "ground_state": {"method": "r²SCAN", "program": "our DFT code", "energy_above_hull_meV_per_atom": 10, "magnetic_order": "none"}, "notes_on_the_results": {"notes": ["Charges from +2 to −2 were calculated, in a supercell of 48 atoms whose images lie 10.4 Å apart. There, at one mean-value k-point, away from Γ, VASP relaxed 15 defect structures with PBEsol, and then, with r²SCAN, the best at each charge that the defect held. A relaxation stops, often at its first step in the second functional, once it is predicted to gain under 4 meV more in the first or 8 meV in the second, and that gain is counted. One that runs out of steps may have up to 50 meV left. The size correction (after Kumagai and Oba) uses a static permittivity of 9.0 to 9.1 by axis. Of two sites it is on the one that is lowest at a charge of 0, by 0.09 eV in PBEsol. Its other charges were started only there, and on another site its levels may differ.", "The defect is neutral at every Fermi level, with no level found in the gap. No positive state was found to be stable in the gap. No negative state was found to be stable in the gap.", "Counting from the valence-band top, the study from r²SCAN's energies, in the same gap, has no level in the gap.", "At a charge of 0, it has 4 Se at 2.28 Å, where Zn had 4 Se at 2.44 Å.", "HSE06 often makes so wide a gap too narrow, by a few tenths of an eV or, in the widest, by over 2 eV, so levels may lie further from one edge or both than is given, and one just inside the true gap may be missed."], "on_the_method": {"known_error": "This sort of defect wasn't checked systematically, but donors' levels deeper than 0.1 eV were 0.3 eV from measured ones on average, and anion vacancies' 0.5 eV."}}, "run_times": {"this_property": ["Our DFT code, r²SCAN single point (8 atoms, 75 k-points): 7 s on 4 vCPUs (AMD EPYC).", "Our DFT code, HSE06 single point (8 atoms, 75 k-points): 23 s on 16 vCPUs (AMD EPYC).", "Our DFT code, r²SCAN single point with band energies (8 atoms, 147 k-points, bands at 4 k-points): 8 s on 4 vCPUs (AMD EPYC).", "Our DFT code, r²SCAN DFPT Γ-point phonons, permittivity and Born charges with their ground state (8 atoms, 5×5×5 k-mesh, further k-points of its own for the field's response): 26 s on 16 vCPUs (AMD EPYC).", "pydefect, finite-size charge corrections, 11 runs: 2 s each on 4 vCPUs (AMD EPYC), summing to 22 s.", "Its runs, timed or not, include those on the perfect crystal, and the semilocal search for the defect's structures."]}}